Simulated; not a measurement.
{"formula": "KNa2TlF6", "space_group": "R3", "property": "spin–orbit splittings at the band edges", "method": {"name": "r²SCAN with spin–orbit coupling", "program": "dft", "known_error": "In our tests on 11 semiconductors with no atom heavier than tellurium, r²SCAN's split-off energies were typically 5% under the measured ones (in Carrier and Wei, arXiv:cond-mat/0403409), while its gaps are usually too narrow, and its spin splittings have had only one test against measurement (Sakano et al., arXiv:1205.3005)."}, "notes": ["The bands, and so the gap, were made self-consistent with spin–orbit coupling, with no atom moved.", "Coordinates of k are in the reciprocal axes of the conventional cell.", "The remaining notes are on the crystal's structure and ground state.", "The gap of a halide in r²SCAN is typically 25 to 35% too narrow, by our tests."], "structure": {"cell": {"a": 5.904, "c": 15.696}, "sites": [["K", "3a", 0, 0, 0], ["Na", "3a", 0, 0, 0.2131], ["Na", "3a", 0, 0, 0.7228], ["Tl", "3a", 0, 0, 0.5187], ["F", "9b", 0.0121, 0.3319, 0.123], ["F", "9b", 0.0894, 0.7214, 0.2792]], "relaxed_in": "r²SCAN", "starting_structure": "a calculated one from the Alexandria database"}, "values": {"r²SCAN_gap_without_the_coupling_eV": 4.16, "r²SCAN_gap_with_the_coupling_eV": 4.14, "valence_top_at": "near k = (0, 0, 1)", "conduction_bottom_at": "Γ", "valence_spin_splitting_meV": 2, "conduction_spin_splitting_meV": 0, "conduction_spin_splitting_coefficient_α_eV_Å": "under 0.05"}, "ground_state": {"method": "r²SCAN", "program": "dft", "energy_above_hull_meV_per_atom": 24, "magnetic_order": "none"}, "notes_on_the_results": {"notes": ["Without the coupling, neither edge is a threefold level that lies clear of the other bands, so no split-off energy is given.", "Spins at the valence edge: the band's two branches lie 2.0 meV apart. The edge is a valley away from the k-points at which time reversal makes them meet, so it has no linear coefficient. Of such points the band comes nearest to the edge at the zone-boundary point k = (0, 0, 1.5), 14 meV lower, near which its branches part by 2αk, with α of 0.11 eV Å along [0 0 1] and next to nothing across it.", "Spins at the conduction edge: the band's two branches lie within 1 meV of each other. Near Γ they have no splitting that is linear in k, or one with a coefficient under 0.05 eV Å. The fit gives about 0.024, which is too small to be resolved here."]}, "run_times": {"this_property": ["r²SCAN+SOC single point with band energies (10 atoms, 4×4×4 k-mesh, with a search for the band edges over many further k-points): 19 s on 16 vCPUs (Intel Xeon)."]}}